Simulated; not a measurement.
{"formula": "YAlF6", "space_group": "Fm-3m", "property": "point defect", "of": {"defect": "Ti on Al's site"}, "method": {"name": "r²SCAN supercell at one k-point, searched from several starting structures in PBEsol, relaxed in VASP, given its energies by single points in our DFT code, corrected for its size, and set against HSE06's band edges", "program": "VASP 6.6.1 for the supercells' structures, with our DFT code for their energies, our DFT code for the band edges and the permittivity, and pydefect 0.10.1 for the correction", "known_error": "Twenty-nine levels of Ti to Cu, nearly all in tetrahedral semiconductors, were 0.2 eV from measured ones on average, but both in gaps of over 3.5 eV were 0.8 too high; formation energies were 0.5 eV off for Schottky and Frenkel pairs, nearly all in halides, and a like calculation of neutral oxygen vacancies was 0.8 eV off. All those tests but the oxygen vacancies' had VASP's energies for the supercells, and not our DFT code's. The cells weren't relaxed again in our DFT code, which would usually change the energies only slightly. A capture's relaxation and emission peak are more sensitive to that."}, "notes": ["Each charge's spin was chosen at a k-point that splits degenerate levels, and in PBEsol unless another came close there, so a higher one may be the true one. Only the nearest neighbours are listed, so longer bonds may be left out. HSE06 often makes so wide a gap too narrow, by a few tenths of an eV or, in the widest, by over 2 eV, so levels may lie further from one edge or both than is given, and one just inside the true gap may be missed. The edges' error also passes into the formation energies of charged states, and of those with a shallow or localised carrier.", "The remaining notes are on the crystal's structure and ground state.", "The gap of a halide in r²SCAN is typically 25 to 35% too narrow, by our tests."], "caution": "Some of these results are doubtful; see the notes after them.", "structure": {"cell": {"a": 7.949}, "sites": [["Y", "4a", 0, 0, 0], ["Al", "4b", 0.5, 0.5, 0.5], ["F", "24e", 0.273, 0, 0]], "relaxed_in": "r²SCAN", "starting_structure": "a calculated one from the Alexandria database"}, "values": {"host_band_gap_eV": 9.56, "stable_charges": [1, 0, -1], "transition_levels": [{"charges": "+1/0", "above_valence_band_eV": 5.68, "below_conduction_band_eV": 3.88}, {"charges": "0/-1", "above_valence_band_eV": 8.42, "below_conduction_band_eV": 1.14}], "formation_energy_with_fermi_level_at_valence_band_top_eV": {"+1": -5.4, "0": 0.28, "-1": 8.7, "-2": 18.39}, "formation_energy_with_fermi_level_in_mid_gap_eV": -0.62, "growth_for_these_energies": {"favours_the_defect": "most", "chemical_potentials_from_elements_at_0_K_eV": {"Ti": -0.18, "Al": -1.06}, "in_equilibrium_with": ["the phases into which the crystal would decompose, in its place", "solid AlF₃ from the Materials Project", "solid TiF₃ from the Materials Project"]}, "unpaired_electrons": {"+1": 0, "0": 1, "-1": 2}, "capture_of_a_carrier": {"charge_before": 0, "captures": "hole", "zero_phonon_line_eV": 5.68, "relaxation_energy_eV": 1.71, "mean_phonon_energy_meV": 78, "huang_rhys_factor": null, "classical_barrier_to_nonradiative_capture_eV": null, "emission_peak_if_radiative_eV": 3.98, "emission_width_at_300_K_eV": 0.9}}, "ground_state": {"method": "r²SCAN", "program": "our DFT code", "energy_above_hull_meV_per_atom": 43, "magnetic_order": "none"}, "notes_on_the_results": {"notes": ["Charges from +1 to −3 were calculated, in a supercell of 48 atoms whose images lie 9.7 Å apart. There, at one mean-value k-point, away from Γ, VASP relaxed 22 defect structures with PBEsol, and then, with r²SCAN, the best at each charge that the defect held. A relaxation stops, often at its first step in the second functional, once it is predicted to gain under 4 meV more in the first or 8 meV in the second, and that gain is counted. One that runs out of steps may have up to 50 meV left. The size correction (after Kumagai and Oba) uses a static permittivity of 5.1.", "Aligned by the mean electrostatic potential, HSE06's valence-band top lies 1.11 eV below r²SCAN's, and its conduction-band bottom 0.27 eV above r²SCAN's, whose gap is 8.18 eV with the supercell's settings. Unless it is said below, a deep level stays put while those edges move, so its depth changes by that edge's shift.", "The formation energies and levels are from single points in our DFT code with r²SCAN, at the same k-point, on the structures that VASP relaxed: the perfect cell's and the defect's at charges of +1, 0, −1, −2 and −3. The elements' energies are our DFT code's too, as the chemical potentials are. The structures, the spins, the orbitals that decide which states count and the relaxation that follows a capture are VASP's. So are r²SCAN's own gap and band edges above, and the energy by which the perfect crystal traps a carrier, which therefore compares only roughly with the energies here.", "At a charge of +1, it has 6 F at 1.87 Å, where Al had 6 F at 1.80 Å. At a charge of 0, with one unpaired electron and 96% of the atoms' spin on one Ti, it has 6 F at 1.94 to 1.98 Å, where Al had 6 F at 1.80 Å. At a charge of −1, with two unpaired electrons and 95% of the atoms' spin on one Ti, it has 6 F at 2.06 to 2.12 Å, where Al had 6 F at 1.80 Å, and one F atom has moved 0.9 Å off its site.", "These energies put the crystal 43 meV per atom above its competing phases of other formulas, so it is taken as level with them, which narrows the chemical potentials' range or fixes them.", "At a charge of 0 the defect can capture a hole from the valence-band top, which frees 5.68 eV. The atoms then move, by 2.1 amu^½ Å in mass-weighted distance, and give 1.71 eV to phonons, so the emission peaks at 3.98 eV. Of that relaxation, 0.74 eV is the correction for the cell's size, mostly for the ions' polarisation beyond it. The motion and its forces are only those within the cell. By the forces that set off that motion, the phonons' mean energy is 78 meV. That makes the band 0.86 eV wide at half its height in the cold, and 0.90 eV at 300 K. The classical barrier to capture and the Huang–Rhys factor are too sensitive to the small forces that were left on the initial structure to be given. Any error in HSE06's gap passes into these energies. Stiff modes rule the phonons' mean energy, so a Huang–Rhys factor made from it would be a lower bound. This isn't the light of a transition within Ti's own d or f shells, which wasn't calculated. The hole is taken from its band's edge, though by this method it first traps itself in this crystal, by 1.68 eV, which would lower the zero-phonon line by as much. In our tests in GaN, this method's emission peaks were 0.15 to 0.9 eV too low.", "At a charge of −3 at least one starting structure didn't settle, or rearranged the whole cell, and is left out. Where Ti has a partly filled d or f shell, its levels are less sure, since r²SCAN misplaces such a shell.", "F₂ is taken as no richer than at 1000 K and 1 bar, and all else is at 0 K. With the Fermi level less than 5.40 eV above the valence-band top, or near enough to the conduction-band bottom, its energy may be below zero, and if so it would form until it had pushed the Fermi level back.", "At one or more charges, the potentials at the distant atoms, on which the correction for the supercell's size is aligned, disagree among themselves. So that correction is unusually uncertain there, and the values that it's likeliest to spoil aren't given."]}, "run_times": {"this_property": ["Our DFT code, r²SCAN single point (8 atoms, 4×4×4 k-mesh): 6 s on 4 vCPUs (Intel Xeon).", "Our DFT code, HSE06 single point (8 atoms, 4×4×4 k-mesh): 13 s on 16 vCPUs (Intel Xeon).", "Our DFT code, r²SCAN single point with band energies (8 atoms, 5×5×5 k-mesh, bands at 4 k-points): 6 s on 4 vCPUs (Intel Xeon).", "Our DFT code, r²SCAN DFPT Γ-point phonons, permittivity and Born charges with their ground state (8 atoms, 4×4×4 k-mesh, further k-points of its own for the field's response): 30 s on 4 vCPUs (Intel Xeon).", "pydefect, finite-size charge corrections, 25 runs: 2 to 3 s each on 4 vCPUs (AMD EPYC), summing to 54 s.", "Our DFT code, r²SCAN single point, 6 runs (48 atoms, 1 k-point): from 9 s to 91 s (spin-polarised, charged cell) on 4 vCPUs (Intel Xeon), summing to 3.6 min.", "Its runs, timed or not, include those on the perfect crystal, and any on an element, but not those behind its hull of competing phases."]}}